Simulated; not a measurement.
{"material": "HfO2 with Sr on 3.12% of the cation sites, compensating vacancies on 1.56% of the O sites and uncompensated vacancies on 3.12% of the O sites, stress-free", "wanted": "its permittivity, stiffness and piezoelectric constants", "series": ["HfO2 with 1 Sr on cation sites, 1 anion vacancy and n uncompensated anion vacancies, in a cell of 32 formula units, stress-free: the number n changes", "Fluorite oxides with 1 Sr on cation sites, 1 anion vacancy and 2 uncompensated anion vacancies, in a cell of 32 formula units, stress-free: the host changes", "HfO2 with 1 X on cation sites, 1 anion vacancy and 2 uncompensated anion vacancies, in a cell of 32 formula units, stress-free: the element X changes"], "method": "Plane-wave PAW DFT in our DFT code, at 0 K, in a neutral periodic cell of 32 formula units, Hf31SrO61, with a smooth cutoff centred at 570 eV (510 in HSE06). Structures were searched with the learned potential PET-MAD, and relaxed on the forces of r²SCAN+rVV10. The cations are in one fixed quasi-random arrangement. Vacancies and guest anions are on the lowest sites that a search of each stress-free phase found. The search for the tetragonal phase leans against forms in which Hf and Zr lose their eighth bond, so such a form can lie lower. The cell's edges are relaxed and its angles held, but for the monoclinic one. Values in r²SCAN, PBEsol, LDA and HSE06 are each relaxed again in that functional, on its own lattice. Gaps are between the last filled and the first empty level on four k-points that include Γ, after a search for lower electronic states. Optical permittivities and Born charges are by perturbation theory, on k-points that our DFT code refines. The ions' harmonic response, the stiffness and the Berry phases are by finite differences on the k-point (¼, ¼, ¼), and in HSE06 on those four points.", "definitions": "Permittivities are relative and at fixed strain, stiffnesses are at fixed field, and piezoelectric constants are the proper ones. All are those of one domain, with no part from moving walls, hopping defects or a change of phase. Axes 1, 2 and 3 are x, y and z, which lie along or near each cell's a, b and c. In the polar phase a is the long axis, and c points along the polarisation as counted from the fluorite structure. The tetragonal phase has a cell like the fluorite's, and its fourfold axis is that of its largest shift, which is usually a. d33f is along c, with the plane across it clamped. A mean is a third of the trace. The effective polar frequency is that at which one vibration with all the Born charges' strength would give the ions' part of the permittivity. The shifts are means along axis 3, for a field or a strain along it, and linearity is tested only there. Coordinations are Hoppe's effective ones.", "known_errors": ["Mean errors of r²SCAN+rVV10 against measurements at room temperature, with marks that were set beforehand: monoclinic and polar fluorites' static permittivity, 17% on 4 values (mark 25%); bulk yttria-stabilised zirconia's static permittivity, 21% on 4 values (mark 20%) and 44% on 1 change with doping, which misses; doped tetragonal and cubic films' static permittivity, 41% on 6 values (mark 25%), which misses; yttria-stabilised zirconia's optical permittivity, 9% on 1 value (mark 10%).", "For HfO2 and its alloys alone, the sizes were off by these amounts: static permittivity −31 to +145% (8 values).", "For ZrO2 and its alloys alone, the sizes were off by these amounts: static permittivity −11 to +27% (6 values); optical permittivity +9% (1 value).", "Laboratories differ by up to about half on these permittivities. Stiffnesses, piezoelectric constants, strained films and uncompensated vacancies weren't checked against measurements.", "Against denser k-meshes, in one or two doped cells, the semilocal permittivities, stiffnesses and e33 moved by 0.2% at most, and the shears' e by under 2%, but the one k-point splits tetragonal HfO2's two equal principal values by up to 6%.", "In 16 polar cells VASP, along our DFT code's patterns of shifts, differed on average by 2.9% in the ions' part of ε33, 3.7% in e33 and 0.6% in C33.", "In 3 doped hafnias, the standard deviation between two or three quasi-random arrangements was 0 to 2% in the monoclinic phase's mean static permittivity, 1 to 5% in the polar one's, 18 to 39% in the tetragonal one's and 7 to 43% in e33.", "In 5 doped zirconias, the standard deviation between two or three quasi-random arrangements was 0 to 1% in the monoclinic phase's mean static permittivity, 1 to 10% in the polar one's, 2 to 7% in the tetragonal one's and 3 to 32% in e33."], "doubts": ["Some of these results are doubtful; see the notes after them."], "phases": {"polar orthorhombic (Pca2₁)": {"mean_static_permittivity": {"r²SCAN+rVV10": 21.4, "r²SCAN": 22.0, "PBEsol": 22.7, "LDA": 21.7, "HSE06": 21.2}, "static_permittivity_11_22_33": {"r²SCAN+rVV10": [19.2, 22.4, 22.5], "r²SCAN": [19.6, 23.3, 23.1], "PBEsol": [20.4, 24.2, 23.6], "LDA": [19.4, 23.1, 22.5], "HSE06": [18.9, 22.3, 22.6]}, "mean_optical_permittivity": {"r²SCAN+rVV10": 5.01, "r²SCAN": 4.99, "PBEsol": 5.48, "LDA": 5.53, "HSE06": 4.66}, "e33_C_per_m2": {"r²SCAN+rVV10": -1.54, "r²SCAN": -1.39, "PBEsol": -1.47, "LDA": -1.65, "HSE06": -1.36}, "e31_C_per_m2": {"r²SCAN+rVV10": -1.33, "r²SCAN": -1.57, "PBEsol": -1.27, "LDA": -1.0, "HSE06": -1.59}, "e32_C_per_m2": {"r²SCAN+rVV10": -1.41, "r²SCAN": -1.39, "PBEsol": -1.36, "LDA": -1.33, "HSE06": -1.33}, "e15_C_per_m2": {"r²SCAN+rVV10": -0.21, "r²SCAN": -0.28, "PBEsol": -0.2, "LDA": -0.11, "HSE06": -0.3}, "e24_C_per_m2": {"r²SCAN+rVV10": 0.54, "r²SCAN": 0.52, "PBEsol": 0.58, "LDA": 0.62, "HSE06": 0.45}, "d33_pm_per_V": {"r²SCAN+rVV10": -2.9, "r²SCAN": -2.2, "PBEsol": -2.8, "LDA": -3.6, "HSE06": -2.1}, "d31_pm_per_V": {"r²SCAN+rVV10": -1.9, "r²SCAN": -3.0, "PBEsol": -1.8, "LDA": -0.5, "HSE06": -3.3}, "d32_pm_per_V": {"r²SCAN+rVV10": -2.1, "r²SCAN": -1.9, "PBEsol": -2.1, "LDA": -2.1, "HSE06": -1.6}, "d15_pm_per_V": {"r²SCAN+rVV10": -2.4, "r²SCAN": -3.4, "PBEsol": -2.4, "LDA": -1.2, "HSE06": -3.8}, "d24_pm_per_V": {"r²SCAN+rVV10": 5.9, "r²SCAN": 5.8, "PBEsol": 6.9, "LDA": 7.0, "HSE06": 5.0}, "d33f_pm_per_V": {"r²SCAN+rVV10": -4.15, "r²SCAN": -3.71, "PBEsol": -4.16, "LDA": -4.52, "HSE06": -3.57}, "C11_C22_C33_GPa": {"r²SCAN+rVV10": [373, 376, 369], "r²SCAN": [352, 376, 373], "PBEsol": [356, 358, 353], "LDA": [390, 375, 363], "HSE06": [346, 383, 379]}, "C23_C13_C12_GPa": {"r²SCAN+rVV10": [125, 114, 146], "r²SCAN": [124, 106, 137], "PBEsol": [122, 114, 142], "LDA": [130, 130, 160], "HSE06": [125, 102, 134]}, "C44_C55_C66_GPa": {"r²SCAN+rVV10": [91, 87, 123], "r²SCAN": [89, 81, 118], "PBEsol": [84, 81, 116], "LDA": [89, 89, 125], "HSE06": [91, 79, 117]}, "Hill_bulk_and_shear_moduli_GPa": {"r²SCAN+rVV10": [209, 108], "r²SCAN": [204, 105], "PBEsol": [202, 101], "LDA": [218, 106], "HSE06": [203, 105]}, "gap_eV": {"r²SCAN+rVV10": 1.8, "r²SCAN": 1.83, "PBEsol": 1.47, "LDA": 1.4, "HSE06": 2.43}, "lattice_constants_A": {"r²SCAN+rVV10": [5.242, 5.017, 5.052], "r²SCAN": [5.257, 5.03, 5.068], "PBEsol": [5.238, 5.016, 5.05], "LDA": [5.192, 4.975, 5.005], "HSE06": [5.256, 5.034, 5.072]}, "what_explains_them_in_r²SCAN+rVV10": {"volume_per_cation_site_A3": 33.21, "density_g_per_cm3": 10.307, "by_element": {"Sr": {"coordination": 6.1, "bond_A": 2.433, "bader_charge_e": 1.58, "mean_born_charge_e": 2.78, "shift_against_O_pm_per_MV_per_cm": 0.72, "shift_against_O_pm_per_percent_of_strain": -2.44}, "Hf": {"coordination": 6.4, "bond_A": 2.125, "bader_charge_e": 2.64, "mean_born_charge_e": 5.08, "shift_against_O_pm_per_MV_per_cm": 0.75, "shift_against_O_pm_per_percent_of_strain": -1.11}, "O": {"coordination": 3.4, "bond_A": 2.127, "bader_charge_e": -1.37, "mean_born_charge_e": -2.63}}, "largest_shear_stress_that_the_held_shape_leaves_GPa": 0.2, "anions'_mean_polar_shift_A": 0.284, "vacancies'_and_guest_anions'_sites": [{"what": "anion vacancy", "bonded_sites": ["Hf", "Hf", "Hf", "Hf"], "nearest_dopant_A": 5.6, "nearest_vacancy_A": 4.2}, {"what": "anion vacancy", "bonded_sites": ["Hf", "Hf", "Hf", "Hf"], "nearest_dopant_A": 5.7, "nearest_vacancy_A": 3.9}, {"what": "anion vacancy", "bonded_sites": ["Hf", "Hf", "Sr"], "nearest_dopant_A": 2.0, "nearest_vacancy_A": 3.9}], "effective_polar_frequency_per_cm": 308, "ions'_part_of_the_permittivity_33": {"linear": 17.5, "between fields of ±1 MV/cm": 17.5}, "with_the_ions_clamped": {"e33_C_per_m2": 0.56, "C33_GPa": 430}, "ions'_part_of_e33_C_per_m2": {"linear": -2.1, "between strains of ±0.5%": -2.1}}}, "tetragonal (P4₂/nmc)": {"mean_static_permittivity": {"r²SCAN+rVV10": 28.0, "r²SCAN": 29.9, "PBEsol": 29.2, "LDA": 27.7, "HSE06": 28.8}, "static_permittivity's_principal_values": {"r²SCAN+rVV10": [21.2, 28.6, 34.1], "r²SCAN": [21.6, 29.6, 38.5], "PBEsol": [22.7, 30.8, 34.1], "LDA": [22.4, 29.0, 31.8], "HSE06": [21.2, 28.5, 36.8]}, "mean_optical_permittivity": {"r²SCAN+rVV10": 5.04, "r²SCAN": 5.01, "PBEsol": 5.53, "LDA": 5.6, "HSE06": 4.69}, "Hill_bulk_and_shear_moduli_GPa": {"r²SCAN+rVV10": [213, 84]}, "gap_eV": {"r²SCAN+rVV10": 1.23, "r²SCAN": 1.24, "PBEsol": 0.96, "LDA": 0.9, "HSE06": 1.79}, "lattice_constants_A": {"r²SCAN+rVV10": [5.14, 5.072, 5.081], "r²SCAN": [5.159, 5.084, 5.094], "PBEsol": [5.135, 5.071, 5.079], "LDA": [5.082, 5.029, 5.036], "HSE06": [5.157, 5.084, 5.094]}, "share_of_Hf_and_Zr_with_eight_bonds_of_those_that_vacancies_allow": {"r²SCAN+rVV10": 0.41, "r²SCAN": 0.36, "PBEsol": 0.41, "LDA": 0.41, "HSE06": 0.36}, "what_explains_them_in_r²SCAN+rVV10": {"volume_per_cation_site_A3": 33.11, "density_g_per_cm3": 10.338, "by_element": {"Sr": {"coordination": 7.5, "bond_A": 2.518, "bader_charge_e": 1.6, "mean_born_charge_e": 2.69, "shift_against_O_pm_per_MV_per_cm": 1.26}, "Hf": {"coordination": 6.5, "bond_A": 2.133, "bader_charge_e": 2.65, "mean_born_charge_e": 5.09, "shift_against_O_pm_per_MV_per_cm": 1.11}, "O": {"coordination": 3.4, "bond_A": 2.136, "bader_charge_e": -1.37, "mean_born_charge_e": -2.63}}, "largest_shear_stress_that_the_held_shape_leaves_GPa": 1.7, "anions'_mean_tetragonal_shift_along_a_b_c_A": [0.23, 0.0, 0.01], "vacancies'_and_guest_anions'_sites": [{"what": "anion vacancy", "bonded_sites": ["Hf", "Hf", "Hf", "Hf"], "nearest_dopant_A": 4.3, "nearest_vacancy_A": 2.6}, {"what": "anion vacancy", "bonded_sites": ["Hf", "Hf", "Hf", "Hf"], "nearest_dopant_A": 4.1, "nearest_vacancy_A": 2.6}, {"what": "anion vacancy", "bonded_sites": ["Hf", "Hf", "Hf", "Sr"], "nearest_dopant_A": 2.1, "nearest_vacancy_A": 4.4}], "effective_polar_frequency_per_cm": 259, "ions'_part_of_the_permittivity_33": {"linear": 25.8, "between fields of ±1 MV/cm": 26.3}}}, "monoclinic (P2₁/c)": {"mean_static_permittivity": {"r²SCAN+rVV10": 17.7, "r²SCAN": 18.0, "PBEsol": 18.9, "LDA": 18.4, "HSE06": 17.3}, "static_permittivity's_principal_values": {"r²SCAN+rVV10": [14.6, 18.5, 19.9], "r²SCAN": [15.0, 18.8, 20.3], "PBEsol": [15.7, 19.5, 21.5], "LDA": [15.1, 18.8, 21.2], "HSE06": [14.6, 17.9, 19.3]}, "mean_optical_permittivity": {"r²SCAN+rVV10": 4.98, "r²SCAN": 4.92, "PBEsol": 5.52, "LDA": 5.7, "HSE06": 4.54}, "Hill_bulk_and_shear_moduli_GPa": {"r²SCAN+rVV10": [171, 96]}, "gap_eV": {"r²SCAN+rVV10": 1.16, "r²SCAN": 1.21, "PBEsol": 0.85, "LDA": 0.73, "HSE06": 1.82}, "lattice_constants_A": {"r²SCAN+rVV10": [5.249, 5.089, 5.193], "r²SCAN": [5.287, 5.114, 5.191], "PBEsol": [5.263, 5.096, 5.186], "LDA": [5.203, 5.046, 5.151], "HSE06": [5.299, 5.129, 5.183]}, "what_explains_them_in_r²SCAN+rVV10": {"angles_deg": [90.0, 90.0, 98.9], "volume_per_cation_site_A3": 34.26, "density_g_per_cm3": 9.991, "by_element": {"Sr": {"coordination": 5.1, "bond_A": 2.444, "bader_charge_e": 1.52, "mean_born_charge_e": 2.51, "shift_against_O_pm_per_MV_per_cm": 0.61}, "Hf": {"coordination": 6.4, "bond_A": 2.121, "bader_charge_e": 2.64, "mean_born_charge_e": 5.01, "shift_against_O_pm_per_MV_per_cm": 0.51}, "O": {"coordination": 3.4, "bond_A": 2.124, "bader_charge_e": -1.37, "mean_born_charge_e": -2.59}}, "largest_shear_stress_that_the_held_shape_leaves_GPa": 0.6, "vacancies'_and_guest_anions'_sites": [{"what": "anion vacancy", "bonded_sites": ["Hf", "Hf", "Hf", "Sr"], "nearest_dopant_A": 2.1, "nearest_vacancy_A": 3.0}, {"what": "anion vacancy", "bonded_sites": ["Hf", "Hf", "Hf", "Hf"], "nearest_dopant_A": 5.9, "nearest_vacancy_A": 4.2}, {"what": "anion vacancy", "bonded_sites": ["Hf", "Hf", "Sr"], "nearest_dopant_A": 2.1, "nearest_vacancy_A": 3.0}], "effective_polar_frequency_per_cm": 344, "ions'_part_of_the_permittivity_33": {"linear": 13.5, "between fields of ±1 MV/cm": 13.6}}}}, "changes": {"from": "HfO2 with Sr on 3.12% of the cation sites and compensating vacancies on 1.56% of the O sites, stress-free", "the polar phase's mean static permittivity": {"r²SCAN+rVV10": 0.4, "r²SCAN": 0.2, "PBEsol": 0.3, "LDA": 0.5, "HSE06": 0.2, "methods_agree_on_the_sign": "too close to tell"}, "the polar phase's e33, in C/m²": {"r²SCAN+rVV10": -0.15, "r²SCAN": -0.13, "PBEsol": -0.15, "LDA": -0.19, "HSE06": -0.09, "methods_agree_on_the_sign": "yes"}, "the polar phase's d33 with its plane clamped, in pm/V": {"r²SCAN+rVV10": -0.55, "r²SCAN": -0.46, "PBEsol": -0.61, "LDA": -0.71, "HSE06": -0.35, "methods_agree_on_the_sign": "yes"}, "the tetragonal phase's mean static permittivity": {"r²SCAN+rVV10": -1.2, "PBEsol": 0.2, "LDA": -2.1, "methods_agree_on_the_sign": "too close to tell", "note": "In at least one method the other case's tetragonal cell is far from its pure phase."}, "the monoclinic phase's mean static permittivity": {"r²SCAN+rVV10": 0.3, "r²SCAN": 0.2, "PBEsol": 0.5, "LDA": 0.9, "HSE06": 0.2, "methods_agree_on_the_sign": "too close to tell"}}, "r²SCAN+rVV10_structure_of_the_polar_phase": {"cell_A": [[10.483, 0.0, 0.0], [0.0, 10.033, 0.0], [0.0, 0.0, 10.105]], "fractional_positions": {"Sr": "0.0011 0.0161 0.0054", "Hf": "0.9804 0.9891 0.5011; 0.0135 0.7593 0.7538; 0.0136 0.7572 0.2492; 0.9815 0.4867 0.9986; 0.9831 0.4917 0.4991; 0.0138 0.2594 0.7430; 0.0139 0.2683 0.2703; 0.7666 0.9882 0.7498; 0.7668 0.9896 0.2500; 0.7377 0.7623 0.0021; 0.7330 0.7581 0.5008; 0.7651 0.4897 0.7488; 0.7648 0.4909 0.2477; 0.7297 0.2556 0.0002; 0.7286 0.2556 0.4986; 0.4819 0.9891 0.0024; 0.4810 0.9871 0.5012; 0.5171 0.7564 0.7515; 0.5168 0.7584 0.2505; 0.4882 0.4942 0.9974; 0.4810 0.4911 0.4999; 0.5162 0.2559 0.7483; 0.5143 0.2564 0.2496; 0.2630 0.9853 0.7533; 0.2643 0.9880 0.2542; 0.2332 0.7569 0.9992; 0.2294 0.7565 0.5024; 0.2650 0.4924 0.7484; 0.2676 0.4933 0.2424; 0.2550 0.2666 0.9828; 0.2325 0.2550 0.4986", "O": "0.8643 0.8509 0.8712; 0.8803 0.8517 0.6246; 0.8674 0.8527 0.3782; 0.8744 0.8423 0.1324; 0.9336 0.5841 0.8191; 0.8145 0.5871 0.5683; 0.9350 0.5831 0.3173; 0.8148 0.5837 0.0651; 0.8652 0.3500 0.8745; 0.8808 0.3540 0.6227; 0.8614 0.3546 0.3762; 0.8883 0.3505 0.1256; 0.9270 0.0937 0.7907; 0.8088 0.0833 0.5574; 0.9362 0.0870 0.3134; 0.8027 0.0953 0.0782; 0.6147 0.8946 0.8771; 0.6295 0.8922 0.6265; 0.6152 0.8929 0.3766; 0.6302 0.8965 0.1264; 0.6813 0.6567 0.8192; 0.5646 0.6586 0.5686; 0.6841 0.6587 0.3190; 0.5667 0.6618 0.0698; 0.6109 0.3916 0.8728; 0.6311 0.3933 0.6240; 0.6116 0.3934 0.3741; 0.6347 0.3928 0.1245; 0.6780 0.1558 0.8207; 0.5617 0.1573 0.5707; 0.6783 0.1590 0.3197; 0.5561 0.1611 0.0697; 0.3707 0.8526 0.8764; 0.3802 0.8537 0.6283; 0.3654 0.8509 0.3771; 0.3848 0.8568 0.1269; 0.4322 0.5840 0.8173; 0.3169 0.5896 0.5690; 0.4329 0.5872 0.3160; 0.3172 0.5868 0.0673; 0.3814 0.3530 0.6283; 0.3573 0.3571 0.3717; 0.3888 0.3559 0.1161; 0.4196 0.1008 0.8318; 0.3126 0.0871 0.5723; 0.4291 0.0898 0.3229; 0.2974 0.0886 0.0721; 0.1274 0.8840 0.8707; 0.1288 0.8954 0.6255; 0.1154 0.8921 0.3775; 0.1425 0.8764 0.1357; 0.1808 0.6545 0.8208; 0.0639 0.6595 0.5724; 0.1796 0.6481 0.3287; 0.0706 0.6462 0.0752; 0.1231 0.3917 0.8762; 0.1331 0.3961 0.6163; 0.1348 0.3626 0.1294; 0.1725 0.1540 0.8306; 0.0640 0.1616 0.5641; 0.1775 0.1613 0.3177"}}, "notes_on_the_results": {"doubts": ["In every method the tetragonal cell has distorted with the cell's own period, and only 36 to 41% of the Hf and Zr that could have eight bonds keep them. That can halve its permittivity."]}, "run_times": ["one phase's search with PET-MAD, and its r²SCAN+rVV10 relaxations in our DFT code, 6 runs (95 atoms): 542 to 3,605 s each on 4 vCPUs (AMD EPYC).", "r²SCAN+rVV10 single points in our DFT code with a vacancy on each distinct site, and relaxations with steps from PET-MAD, 6 runs (93 to 94 atoms): 2,845 to 6,229 s each on 8 vCPUs (Intel Xeon).", "r²SCAN+rVV10 relaxations and responses to fields and strains, for 3 phases, in our DFT code (93 atoms): 8,355 s on 16 vCPUs (Intel Xeon).", "the phases relaxed again in r²SCAN, in our DFT code, with steps from PET-MAD (93 atoms): 508 s on 8 vCPUs (AMD EPYC).", "r²SCAN relaxations and responses to fields and strains, for 3 phases, in our DFT code (93 atoms): 136 s on one H100.", "the phases relaxed again in PBEsol, in our DFT code, with steps from PET-MAD (93 atoms): 562 s on 8 vCPUs (Intel Xeon).", "PBEsol relaxations and responses to fields and strains, for 3 phases, in our DFT code (93 atoms): 110 s on one H100.", "the phases relaxed again in LDA, in our DFT code, with steps from PET-MAD (93 atoms): 580 s on 8 vCPUs (Intel Xeon).", "LDA relaxations and responses to fields and strains, for 3 phases, in our DFT code (93 atoms): 98 s on one H100.", "HSE06 relaxations and responses to fields and strains, for 3 phases, in our DFT code (93 atoms): 642 s on one H100."]}